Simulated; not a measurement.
{"formula": "C8H12Br4Se", "space_group": "P-1", "property": "band gap", "method": {"name": "HSE06, without phonons or spin–orbit coupling, but for the values that name the coupling", "program": "dft", "known_error": ""}, "notes": ["Coordinates of k are in the reciprocal axes of the conventional cell."], "structure": {"cell": {"a": 7.334, "b": 7.836, "c": 11.099, "alpha": 76.77, "beta": 83.79, "gamma": 78.89}, "sites": [["C", "2i", 0.0053, 0.1278, 0.177], ["C", "2i", 0.0884, 0.0305, 0.8247], ["C", "2i", 0.1225, 0.6924, 0.8468], ["C", "2i", 0.2247, 0.9078, 0.5699], ["C", "2i", 0.2757, 0.0418, 0.7538], ["C", "2i", 0.2948, 0.0507, 0.6148], ["C", "2i", 0.3073, 0.6714, 0.7713], ["C", "2i", 0.3109, 0.7172, 0.63], ["H", "2i", -0.0067, 0.1523, 0.7869], ["H", "2i", 0.071, 0.1062, 0.264], ["H", "2i", 0.0738, 0.9261, 0.5838], ["H", "2i", 0.1193, 0.1321, 0.1048], ["H", "2i", 0.1058, 0.0353, 0.9204], ["H", "2i", 0.1467, 0.6462, 0.9448], ["H", "2i", 0.2369, 0.6251, 0.6022], ["H", "2i", 0.2557, 0.9255, 0.4697], ["H", "2i", 0.3337, 0.1505, 0.7724], ["H", "2i", 0.3853, 0.5377, 0.8015], ["H", "2i", 0.4397, 0.0579, 0.5824], ["H", "2i", 0.4555, 0.6856, 0.5941], ["Se", "2i", 0.4648, 0.8269, 0.8151], ["Br", "2i", 0.0169, 0.4867, 0.1829], ["Br", "2i", 0.164, 0.2866, 0.5284], ["Br", "2i", 0.3533, 0.709, 0.2929], ["Br", "2i", 0.4091, 0.7742, 0.0477]], "relaxed_in": "r²SCAN+rVV10", "starting_structure": "a measured one from the Crystallography Open Database"}, "values": {"band_gap_eV": 3.37, "gap_type": "indirect", "valence_top_at": "Γ", "conduction_bottom_at": "zone-boundary point k = (0, 0.5, 0.5)", "least_direct_gap_eV": 3.43, "least_direct_gap_at": "zone-boundary point k = (0, 0.5, 0.5)", "band_gap_with_spin_orbit_eV": 3.3}, "ground_state": {"method": "r²SCAN+rVV10", "program": "dft", "energy_above_hull_meV_per_atom": 71, "band_gap_eV": 2.59, "magnetic_order": "none"}, "notes_on_the_results": {"notes": ["The gap with spin–orbit coupling is HSE06's, less the 0.07 eV that the coupling takes from the gap in r²SCAN on this structure."]}, "run_times": {"this_property": ["HSE06 single point with band energies (50 atoms, 18 k-points, bands at 6 k-points): 16 s on 32 vCPUs (AMD EPYC).", "r²SCAN single point, 2 runs (50 atoms): 6 s (18 k-points) and 15 s (75 k-points) on 16 vCPUs (AMD EPYC).", "r²SCAN single point with band energies, 2 runs (50 atoms, 18 k-points): 11 s (bands at 30 k-points) and 20 s (bands at 88 k-points) on 16 vCPUs (AMD EPYC).", "r²SCAN+SOC single point with band energies (50 atoms, 18 k-points, with a search for the band edges over many further k-points): 17 s on 16 vCPUs (AMD EPYC).", "Together these used 27 vCPU-minutes.", "Of these, the runs added for a study of the band edges with spin–orbit coupling (methods run: r²SCAN, r²SCAN+SOC) used 18 vCPU-minutes.", "A calculation may also rest on runs that weren't added for it."]}}